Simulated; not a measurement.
{"formula": "SnGe2O4", "space_group": "P4_2/mbc", "property": "electric field gradients and quadrupole couplings", "method": {"name": "r²SCAN", "program": "dft", "known_error": "In our tests on 74 crystals, 83 quadrupole couplings of various elements lay typically 10% from the measured ones, and within 25% four times in five, though small ones can be far off."}, "notes": ["The gradients are for atoms at rest. Vzz is the tensor's principal value of largest size. A coupling is the size of eQVzz/h, for the isotope's tabulated quadrupole moment Q (Stone, IAEA, INDC(NDS)-0833, 2021). A site's number counts its element's sites in the structure's order.", "Spin–orbit coupling is left out, which can move the gradients at and beside Sn. In our tests it moved some heavy elements' by next to nothing, and Bi's in Bi₂Se₃ by over half.", "The remaining notes are on the crystal's structure and ground state.", "The gap in r²SCAN is typically 20 to 30% too narrow, by our tests."], "caution": "Some of these results are doubtful; see the notes after them.", "structure": {"cell": {"a": 8.339, "c": 6.073}, "sites": [["Sn", "4d", 0, 0.5, 0.25], ["Ge", "8h", 0.1585, 0.1711, 0], ["O", "8g", 0.3236, 0.8236, 0.25], ["O", "8h", 0.1082, 0.6269, 0]], "relaxed_in": "r²SCAN", "starting_structure": "a guess, made by putting other elements into another crystal's structure, and relaxing or resizing it with learned potentials"}, "values": {"sites": {"Sn": {"Vzz_1e21_V_per_m2": 2.55, "asymmetry": 0.82}, "Ge": {"Vzz_1e21_V_per_m2": -12.9, "asymmetry": 0.2, "isotope": "73Ge", "quadrupole_coupling_size_MHz": 61.1, "highest_NQR_line_MHz": 10.2}, "O1": {"Vzz_1e21_V_per_m2": -9.6, "asymmetry": 0.21, "Vzz_axis": "at 87° to its shortest bond (to Ge)", "isotope": "17O", "quadrupole_coupling_size_MHz": 5.94, "highest_NQR_line_MHz": 1.77}, "O2": {"Vzz_1e21_V_per_m2": -7.31, "asymmetry": 0.31, "Vzz_axis": "at right angles to c", "isotope": "17O", "quadrupole_coupling_size_MHz": 4.52, "highest_NQR_line_MHz": 1.33}}}, "ground_state": {"method": "r²SCAN", "program": "dft", "energy_above_hull_meV_per_atom": 142, "magnetic_order": "none"}, "notes_on_the_results": {"notes": ["By Löwdin's projections, O1's p orbital along the axis of Vzz holds 1.85 electrons, and the two across it 1.58 each on average; O2's p orbital along the axis of Vzz holds 1.80 electrons, and the two across it 1.61 each on average. These counts move charge from anions to cations, so they compare only between sites with like neighbours, and to about 0.03 electron. In our tests such counts followed large changes of a gradient, but not always those of about 10%.", "Where the asymmetry is near 1, Vzz's sign and axis say little."]}, "run_times": {"this_property": ["r²SCAN single point with electric field gradients (28 atoms, 96 k-points): 24 s on 4 vCPUs (AMD EPYC).", "r²SCAN single point (28 atoms, 96 k-points): 37 s on 4 vCPUs (AMD EPYC).", "Together these used 4.1 vCPU-minutes."]}}